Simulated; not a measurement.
{"material": "amorphous Ga₂O₃ on monolayer MoSe₂", "family": "amorphous insulators on monolayer channels", "design": {"channel": "MoSe2", "host": "Ga", "guest": null, "share": 0.3, "nitrogen": 0}, "what": "one periodic stack of amorphous Ga₂O₃ and monolayer MoSe₂, with two interfaces", "formula": "Ga58Mo12H8O91Se24", "method": "A stack is periodic, with one perfect trigonal prismatic sheet of 12 formula units between the two faces of a film of the insulator. The film was melted and quenched alone by the learned potential PET-MAD, with every mass set to 25 u, and four hydrogens on each face, which extra anions balance (two H₂O in an oxide). Restraints kept it within 21 Å, the anions apart, and each hydrogen on an anion near its face. That potential, with D3's dispersion, laid the sheet on the film and set the stack's height. Then r²SCAN+rVV10 relaxed its atoms for up to about eight steps at Γ, and r²SCAN at one other k-point lined up the sheet and the film's middle by the potentials at their atoms. The insulator's edges are medians over 6 cells of the glass alone, which PET-MAD quenched and r²SCAN relaxed. They are from PBE0 with 1/ε∞ of exact exchange, in one snapshot of PET-MAD's zero-point and 300 K vibrations. The sheet is cut from the 2H crystal, as r²SCAN+rVV10 relaxes that. Its edges are the free sheet's in HSE06, each moved as spin–orbit coupling moves r²SCAN's. The code is our DFT code, but for the crystal, the spin–orbit shifts and the glass's ε∞, which are VASP's.", "check_against_measurements": {"summary": "This method failed its check, against 20 barriers for holes by photoemission on MoS₂ and WS₂ of one or more layers. A change of insulator was 1.31 eV off (root mean square), where 0.5 was allowed and predicting no change gives 1.28. The values were 1.0 eV off, and the worst, one each of TiO₂ and ZnO, 2.5 eV. Three changes of channel on silica were 0.95 eV off, against 0.57. Six conduction edges by internal photoemission were from 0.4 eV too low to 1.4 eV too high. These figures are from before hydrogen was tethered to the anions in the melt. The channel's gap, which the barrier for electrons subtracts, is unchecked, as are the density, the permittivity and the bonds.", "properties": {}}, "caveats": ["The barriers rest on the dipoles of the film's faces, which the potential and the assumed amount of hydrogen set, and the standard errors leave that out. The potential feels no long-range field, and nothing keeps a film unpolarised. So a stack's barriers are for the film's middle, between faces whose own can differ by 2 eV. An insulator that is grown on a sheet may meet it quite differently, and its screening of the sheet's gap isn't included.", "A stack has a gap if r²SCAN gives it over 0.3 eV at its one k-point. The others are averaged in, and the mean is unsound if they are the majority.", "By our own rule, a cell is partly crystallised if its cations' strongest Bragg peak is over half a perfect crystal's. Glassy ones have 0.15 to 0.4 of it, and some lie between.", "The hybrid's gaps of these glasses can miss those of real films by about 2 eV either way. Silica's is 9.9 eV against a measured 8.9 (Afanas'ev and Stesmans, 2000).", "The quick quench leaves defects in some films, such as molecules of water, or silicon with under four anions."], "this_stack": {"electron_barrier_ev": -0.492, "hole_barrier_ev": 3.379, "r2scan_gap_at_one_k_point_ev": 1.259}, "mean_of_all_stacks": {"electron_barrier_ev": -0.38, "hole_barrier_ev": 3.267, "percent_with_a_gap": 100.0}, "partly_crystallised": false, "strongest_bragg_peak_of_the_cations": 0.196, "closest_pair_across_without_hydrogen": {"atoms": "Se–O", "angstrom": 2.85}, "hydrogens_on_no_anion": 0, "oxygens_with_two_or_more_hydrogens": 0, "quench_ps": 15.6, "structure_from_learned_potential": {"lattice_angstrom": [[11.46, 0.0, 0.0], [-5.73, 9.924, 0.0], [0.0, 0.0, 25.182]], "sites_fractional": [["Mo", 0.145, 0.6386, 0.0717], ["Se", 0.8126, 0.3049, 0.0064], ["Se", 0.8096, 0.3065, 0.138], ["Mo", 0.3111, 0.9717, 0.0711], ["Se", 0.9785, 0.6386, 0.0059], ["Se", 0.9778, 0.6385, 0.137], ["Mo", 0.145, 0.1386, 0.0723], ["Se", 0.811, 0.8062, 0.0056], ["Se", 0.8101, 0.8033, 0.1369], ["Mo", 0.3111, 0.4717, 0.0721], ["Se", 0.9773, 0.139, 0.0084], ["Se", 0.9784, 0.1375, 0.1386], ["Mo", 0.4763, 0.8037, 0.0707], ["Se", 0.1427, 0.4697, 0.0071], ["Se", 0.1455, 0.4739, 0.1386], ["Mo", 0.4779, 0.3067, 0.0715], ["Se", 0.1439, 0.9725, 0.0057], ["Se", 0.1431, 0.9689, 0.1367], ["Mo", 0.6439, 0.6375, 0.0709], ["Se", 0.3101, 0.3053, 0.006], ["Se", 0.3114, 0.3053, 0.1379], ["Mo", 0.8106, 0.971, 0.0725], ["Se", 0.4766, 0.6369, 0.0052], ["Se", 0.4788, 0.6391, 0.1365], ["Mo", 0.6445, 0.1393, 0.072], ["Se", 0.3105, 0.8049, 0.005], ["Se", 0.3116, 0.8057, 0.1368], ["Mo", 0.8109, 0.4719, 0.0714], ["Se", 0.4789, 0.1399, 0.0058], ["Se", 0.4768, 0.1393, 0.1369], ["Mo", 0.9768, 0.8042, 0.0713], ["Se", 0.6448, 0.4714, 0.0052], ["Se", 0.6448, 0.4726, 0.1371], ["Mo", 0.9777, 0.3055, 0.0737], ["Se", 0.6456, 0.9728, 0.0058], ["Se", 0.6412, 0.9694, 0.1364], ["Ga", 0.3071, 0.6469, 0.7088], ["O", 0.189, 0.228, 0.3475], ["Ga", 0.2225, 0.8867, 0.5626], ["Ga", 0.1692, 0.0934, 0.8006], ["O", 0.3573, 0.358, 0.5674], ["O", 0.5077, 0.552, 0.7894], ["O", 0.0016, 0.8054, 0.7356], ["Ga", 0.6149, 0.5991, 0.643], ["O", 0.3866, 0.5935, 0.5733], ["O", 0.2456, 0.2764, 0.8342], ["O", 0.25, 0.0639, 0.255], ["Ga", 0.2805, 0.6709, 0.584], ["O", 0.2356, 0.9779, 0.8011], ["Ga", 0.7686, 0.9991, 0.7213], ["O", 0.0372, 0.5386, 0.3699], ["O", 0.1346, 0.2756, 0.6354], ["O", 0.9471, 0.5962, 0.6644], ["Ga", 0.5123, 0.2926, 0.405], ["O", 0.3733, 0.8001, 0.6386], ["Ga", 0.8239, 0.0559, 0.3513], ["O", 0.4715, 0.3337, 0.7539], ["O", 0.4458, 0.9853, 0.4592], ["O", 0.6397, 0.1631, 0.5447], ["Ga", 0.0197, 0.4876, 0.6404], ["O", 0.9136, 0.4831, 0.2646], ["O", 0.3102, 0.805, 0.5341], ["Ga", 0.3151, 0.8985, 0.6778], ["Ga", 0.1163, 0.8606, 0.2698], ["O", 0.0081, 0.3419, 0.8077], ["Ga", 0.0141, 0.2357, 0.5799], ["O", 0.5781, 0.2862, 0.4722], ["O", 0.8542, 0.0685, 0.5799], ["O", 0.4582, 0.2708, 0.3329], ["O", 0.3864, 0.9828, 0.339], ["O", 0.3085, 0.6926, 0.344], ["O", 0.0993, 0.6057, 0.58], ["O", 0.6325, 0.5616, 0.5681], ["Ga", 0.8852, 0.8337, 0.7818], ["Ga", 0.1111, 0.3394, 0.3518], ["O", 0.4912, 0.7468, 0.7104], ["O", 0.8045, 0.1325, 0.2283], ["O", 0.203, 0.2062, 0.7409], ["O", 0.7354, 0.8488, 0.7586], ["Ga", 0.9057, 0.3811, 0.4014], ["Ga", 0.4777, 0.5248, 0.5315], ["Ga", 0.5145, 0.4553, 0.3193], ["O", 0.3833, 0.6992, 0.4474], ["Ga", 0.7331, 0.8577, 0.465], ["O", 0.4426, 0.0613, 0.7025], ["O", 0.8458, 0.4788, 0.8887], ["Ga", 0.074, 0.5638, 0.2973], ["O", 0.847, 0.7081, 0.3521], ["O", 0.6774, 0.511, 0.2832], ["Ga", 0.0383, 0.9932, 0.5006], ["O", 0.9458, 0.0219, 0.3119], ["O", 0.2449, 0.7679, 0.7305], ["Ga", 0.5503, 0.7274, 0.7766], ["Ga", 0.6293, 0.136, 0.6986], ["O", 0.6701, 0.7522, 0.2702], ["O", 0.7634, 0.4035, 0.3742], ["Ga", 0.0986, 0.1316, 0.6812], ["O", 0.7313, 0.1309, 0.7554], ["Ga", 0.5529, 0.8355, 0.6373], ["Ga", 0.1417, 0.8089, 0.7758], ["Ga", 0.4633, 0.5987, 0.4237], ["Ga", 0.275, 0.1801, 0.5821], ["O", 0.9502, 0.7926, 0.2424], ["Ga", 0.7964, 0.4588, 0.6992], ["O", 0.9896, 0.9911, 0.8159], ["O", 0.707, 0.5689, 0.6964], ["O", 0.8128, 0.9231, 0.3991], ["O", 0.1167, 0.3775, 0.5304], ["Ga", 0.4306, 0.1196, 0.2875], ["O", 0.1583, 0.4528, 0.2933], ["O", 0.6616, 0.9901, 0.3221], ["Ga", 0.4674, 0.8476, 0.4933], ["Ga", 0.1011, 0.2912, 0.8578], ["Ga", 0.2018, 0.3635, 0.4733], ["Ga", 0.8695, 0.5564, 0.8251], ["O", 0.1808, 0.7444, 0.2701], ["O", 0.8732, 0.3299, 0.4711], ["O", 0.6627, 0.0082, 0.6658], ["O", 0.1118, 0.9404, 0.3351], ["O", 0.9322, 0.3433, 0.5905], ["Ga", 0.795, 0.698, 0.2783], ["O", 0.6855, 0.7866, 0.633], ["Ga", 0.3385, 0.3845, 0.7711], ["O", 0.9251, 0.2438, 0.3652], ["O", 0.56, 0.8772, 0.5634], ["Ga", 0.2094, 0.6341, 0.4106], ["O", 0.9188, 0.3848, 0.7011], ["Ga", 0.3455, 0.5761, 0.2999], ["O", 0.7919, 0.6637, 0.8113], ["O", 0.4458, 0.5557, 0.3531], ["O", 0.5873, 0.4776, 0.3967], ["Ga", 0.7523, 0.3993, 0.2954], ["Ga", 0.0082, 0.4666, 0.5287], ["Ga", 0.1294, 0.0915, 0.2962], ["O", 0.9443, 0.1332, 0.7151], ["O", 0.342, 0.0749, 0.5518], ["O", 0.3873, 0.4461, 0.4681], ["O", 0.4425, 0.4894, 0.6684], ["O", 0.1751, 0.8716, 0.6336], ["O", 0.3986, 0.453, 0.2636], ["O", 0.7577, 0.4395, 0.773], ["O", 0.6068, 0.6786, 0.4705], ["O", 0.8623, 0.6543, 0.4627], ["Ga", 0.6356, 0.5087, 0.7657], ["O", 0.474, 0.7705, 0.8305], ["O", 0.0972, 0.0973, 0.5608], ["O", 0.259, 0.5189, 0.7635], ["Ga", 0.3011, 0.4377, 0.6232], ["O", 0.9794, 0.1541, 0.8956], ["O", 0.4627, 0.9859, 0.2474], ["Ga", 0.7714, 0.5678, 0.4006], ["Ga", 0.4797, 0.1186, 0.5061], ["O", 0.89, 0.7521, 0.5958], ["O", 0.3439, 0.1338, 0.423], ["O", 0.6264, 0.228, 0.2754], ["O", 0.1827, 0.7933, 0.4125], ["O", 0.6363, 0.2937, 0.6764], ["Ga", 0.8581, 0.9021, 0.5977], ["Ga", 0.0535, 0.7296, 0.4649], ["Ga", 0.7028, 0.0412, 0.545], ["O", 0.6625, 0.9684, 0.4752], ["O", 0.1828, 0.4434, 0.4118], ["O", 0.0615, 0.6371, 0.8104], ["Ga", 0.3678, 0.8356, 0.2943], ["O", 0.209, 0.5351, 0.6529], ["O", 0.1184, 0.183, 0.4614], ["O", 0.856, 0.8828, 0.5174], ["Ga", 0.4455, 0.2323, 0.6946], ["O", 0.0888, 0.8563, 0.5167], ["O", 0.084, 0.5869, 0.4718], ["O", 0.1851, 0.4823, 0.8757], ["Ga", 0.9445, 0.8893, 0.3692], ["O", 0.2937, 0.1621, 0.6531], ["Ga", 0.9157, 0.2631, 0.7472], ["Ga", 0.7364, 0.3277, 0.51], ["O", 0.4208, 0.7217, 0.2525], ["O", 0.0568, 0.9529, 0.4293], ["Ga", 0.1851, 0.129, 0.4081], ["Ga", 0.1359, 0.5258, 0.809], ["Ga", 0.809, 0.6313, 0.5411], ["O", 0.9785, 0.9553, 0.6571], ["Ga", 0.6478, 0.0777, 0.2639], ["Ga", 0.9906, 0.7809, 0.6594], ["O", 0.8359, 0.4861, 0.5432], ["Ga", 0.3249, 0.9611, 0.4059], ["H", 0.6897, 0.8314, 0.291], ["H", 0.8342, 0.0689, 0.2359], ["H", 0.5164, 0.7473, 0.2502], ["H", 0.4388, 0.4798, 0.2288], ["H", 0.4925, 0.8621, 0.8286], ["H", 0.2809, 0.5306, 0.8827], ["H", 0.96, 0.0746, 0.8745], ["H", 0.9103, 0.5401, 0.9141]]}, "structure_after_r2scan": {"lattice_angstrom": [[11.46, 0.0, 0.0], [-5.73, 9.924, 0.0], [0.0, 0.0, 25.182]], "sites_fractional": [["Mo", 0.1128, 0.5897, 0.0732], ["Se", 0.7795, 0.2562, 0.0068], ["Se", 0.7783, 0.2592, 0.1388], ["Mo", 0.2793, 0.9231, 0.0725], ["Se", 0.9469, 0.5911, 0.0077], ["Se", 0.9453, 0.5899, 0.1389], ["Mo", 0.1127, 0.0892, 0.0731], ["Se", 0.7788, 0.7573, 0.0072], ["Se", 0.7776, 0.7531, 0.1393], ["Mo", 0.2771, 0.4219, 0.0727], ["Se", 0.9424, 0.0865, 0.0091], ["Se", 0.9473, 0.0891, 0.1394], ["Mo", 0.4449, 0.7567, 0.0731], ["Se", 0.1095, 0.421, 0.0074], ["Se", 0.1119, 0.423, 0.1397], ["Mo", 0.445, 0.2574, 0.0719], ["Se", 0.112, 0.9231, 0.0067], ["Se", 0.1134, 0.9221, 0.1386], ["Mo", 0.6121, 0.5889, 0.0724], ["Se", 0.2767, 0.2558, 0.0062], ["Se", 0.2791, 0.2567, 0.1387], ["Mo", 0.7773, 0.9212, 0.0746], ["Se", 0.4443, 0.5895, 0.0069], ["Se", 0.4453, 0.5887, 0.138], ["Mo", 0.6126, 0.0909, 0.0732], ["Se", 0.2789, 0.7557, 0.0067], ["Se", 0.279, 0.7572, 0.139], ["Mo", 0.7784, 0.4233, 0.0723], ["Se", 0.4461, 0.0901, 0.0064], ["Se", 0.445, 0.0922, 0.1379], ["Mo", 0.9455, 0.7568, 0.0731], ["Se", 0.6125, 0.4234, 0.0058], ["Se", 0.6114, 0.4223, 0.1385], ["Mo", 0.9443, 0.2556, 0.0739], ["Se", 0.6128, 0.9233, 0.0077], ["Se", 0.6102, 0.923, 0.1395], ["Ga", 0.3166, 0.6617, 0.7081], ["O", 0.1933, 0.2367, 0.347], ["Ga", 0.2292, 0.8973, 0.5616], ["Ga", 0.1801, 0.1125, 0.7999], ["O", 0.367, 0.3698, 0.5666], ["O", 0.5195, 0.5678, 0.7875], ["O", 0.0115, 0.8206, 0.7348], ["Ga", 0.6243, 0.6127, 0.642], ["O", 0.3946, 0.6054, 0.5725], ["O", 0.2598, 0.2948, 0.8324], ["O", 0.2537, 0.0707, 0.2541], ["Ga", 0.2894, 0.6837, 0.5833], ["O", 0.2447, 0.9953, 0.7989], ["Ga", 0.7801, 0.0147, 0.7206], ["O", 0.04, 0.5488, 0.3706], ["O", 0.1439, 0.2881, 0.6341], ["O", 0.9579, 0.6106, 0.6639], ["Ga", 0.5189, 0.303, 0.4043], ["O", 0.3818, 0.8135, 0.6379], ["Ga", 0.8277, 0.0637, 0.3513], ["O", 0.4824, 0.3487, 0.7523], ["O", 0.4538, 0.9967, 0.4579], ["O", 0.6465, 0.1734, 0.5437], ["Ga", 0.0298, 0.5009, 0.6404], ["O", 0.9158, 0.4857, 0.2656], ["O", 0.3189, 0.8175, 0.5334], ["Ga", 0.3252, 0.9138, 0.6765], ["Ga", 0.1207, 0.8701, 0.2675], ["O", 0.0232, 0.3571, 0.8081], ["Ga", 0.0212, 0.2482, 0.5796], ["O", 0.5847, 0.2969, 0.4717], ["O", 0.8624, 0.0808, 0.5793], ["O", 0.4634, 0.2786, 0.3325], ["O", 0.3899, 0.9915, 0.3383], ["O", 0.3125, 0.7001, 0.3441], ["O", 0.1078, 0.6179, 0.5797], ["O", 0.641, 0.5744, 0.5676], ["Ga", 0.8972, 0.8507, 0.782], ["Ga", 0.1151, 0.3473, 0.3516], ["O", 0.5012, 0.758, 0.7083], ["O", 0.8059, 0.1248, 0.2306], ["O", 0.2148, 0.2227, 0.7392], ["O", 0.7465, 0.8643, 0.758], ["Ga", 0.9092, 0.3889, 0.4009], ["Ga", 0.4862, 0.5373, 0.5304], ["Ga", 0.5173, 0.4625, 0.3186], ["O", 0.3893, 0.709, 0.447], ["Ga", 0.7398, 0.8667, 0.4647], ["O", 0.4534, 0.076, 0.7016], ["O", 0.8582, 0.4816, 0.884], ["Ga", 0.0765, 0.5723, 0.2977], ["O", 0.8513, 0.7157, 0.3519], ["O", 0.6805, 0.5169, 0.2833], ["Ga", 0.045, 0.0033, 0.4999], ["O", 0.9504, 0.0302, 0.3125], ["O", 0.2558, 0.7836, 0.7294], ["Ga", 0.562, 0.7429, 0.7749], ["Ga", 0.6403, 0.1509, 0.6985], ["O", 0.6695, 0.7551, 0.2728], ["O", 0.765, 0.409, 0.3745], ["Ga", 0.1077, 0.1457, 0.6806], ["O", 0.7433, 0.1464, 0.7549], ["Ga", 0.5623, 0.8496, 0.6369], ["Ga", 0.153, 0.8251, 0.7748], ["Ga", 0.4687, 0.6082, 0.423], ["Ga", 0.2832, 0.1915, 0.5811], ["O", 0.952, 0.7998, 0.2427], ["Ga", 0.8074, 0.4735, 0.6984], ["O", 0.0005, 0.01, 0.815], ["O", 0.7175, 0.5837, 0.6952], ["O", 0.8175, 0.9302, 0.399], ["O", 0.1234, 0.3886, 0.53], ["Ga", 0.4346, 0.1265, 0.2862], ["O", 0.1608, 0.4617, 0.2939], ["O", 0.6623, 0.9979, 0.3252], ["Ga", 0.4747, 0.8587, 0.492], ["Ga", 0.1213, 0.3154, 0.8594], ["Ga", 0.2071, 0.3733, 0.4726], ["Ga", 0.8812, 0.5719, 0.824], ["O", 0.1829, 0.7521, 0.2712], ["O", 0.8805, 0.3419, 0.4714], ["O", 0.6719, 0.0219, 0.6657], ["O", 0.1165, 0.9484, 0.3341], ["O", 0.9403, 0.3559, 0.5911], ["Ga", 0.7969, 0.7039, 0.278], ["O", 0.6951, 0.8004, 0.6322], ["Ga", 0.3506, 0.4009, 0.7695], ["O", 0.9298, 0.2518, 0.366], ["O", 0.5676, 0.8894, 0.5632], ["Ga", 0.2143, 0.6436, 0.4104], ["O", 0.9309, 0.4002, 0.7017], ["Ga", 0.3486, 0.5825, 0.2996], ["O", 0.805, 0.6804, 0.8112], ["O", 0.4495, 0.5634, 0.353], ["O", 0.5922, 0.4873, 0.3967], ["Ga", 0.7533, 0.4038, 0.2949], ["Ga", 0.0151, 0.4786, 0.5285], ["Ga", 0.134, 0.0996, 0.2959], ["O", 0.9554, 0.1489, 0.7144], ["O", 0.3486, 0.0852, 0.5506], ["O", 0.3924, 0.4567, 0.4677], ["O", 0.4519, 0.5016, 0.6672], ["O", 0.1838, 0.8843, 0.6328], ["O", 0.3972, 0.4557, 0.2645], ["O", 0.7684, 0.4556, 0.7718], ["O", 0.6111, 0.6882, 0.4709], ["O", 0.8675, 0.6632, 0.4622], ["Ga", 0.6462, 0.5229, 0.7644], ["O", 0.4783, 0.782, 0.8268], ["O", 0.1055, 0.1073, 0.56], ["O", 0.2698, 0.534, 0.7625], ["Ga", 0.3103, 0.45, 0.6221], ["O", 0.0131, 0.1872, 0.9037], ["O", 0.4658, 0.99, 0.2474], ["Ga", 0.7763, 0.576, 0.4], ["Ga", 0.4865, 0.1291, 0.505], ["O", 0.8979, 0.7636, 0.5961], ["O", 0.3499, 0.1445, 0.423], ["O", 0.6295, 0.232, 0.2753], ["O", 0.1901, 0.8041, 0.4126], ["O", 0.6478, 0.3085, 0.6759], ["Ga", 0.8671, 0.9145, 0.5974], ["Ga", 0.0589, 0.7401, 0.4638], ["Ga", 0.7105, 0.0524, 0.5443], ["O", 0.6699, 0.978, 0.475], ["O", 0.1869, 0.4527, 0.4114], ["O", 0.0731, 0.6533, 0.8089], ["Ga", 0.3699, 0.8419, 0.2942], ["O", 0.2185, 0.5482, 0.6523], ["O", 0.1241, 0.193, 0.4606], ["O", 0.8627, 0.8927, 0.5174], ["Ga", 0.4556, 0.2463, 0.6934], ["O", 0.094, 0.8655, 0.5163], ["O", 0.092, 0.5995, 0.4722], ["O", 0.2022, 0.5056, 0.8751], ["Ga", 0.9493, 0.8974, 0.368], ["O", 0.3041, 0.175, 0.652], ["Ga", 0.928, 0.2783, 0.748], ["Ga", 0.7429, 0.3393, 0.5097], ["O", 0.4219, 0.7272, 0.2525], ["O", 0.0623, 0.9623, 0.4286], ["Ga", 0.1907, 0.1383, 0.4074], ["Ga", 0.1478, 0.5425, 0.8086], ["Ga", 0.8175, 0.6435, 0.541], ["O", 0.9881, 0.9696, 0.6565], ["Ga", 0.6499, 0.0799, 0.2645], ["Ga", 0.0001, 0.7945, 0.6591], ["O", 0.8429, 0.4975, 0.5433], ["Ga", 0.3309, 0.9721, 0.4053], ["H", 0.6857, 0.8307, 0.2952], ["H", 0.8299, 0.0562, 0.2369], ["H", 0.5167, 0.7536, 0.2474], ["H", 0.4301, 0.4775, 0.2284], ["H", 0.5135, 0.8763, 0.8337], ["H", 0.2974, 0.5587, 0.8832], ["H", 0.9824, 0.1022, 0.8853], ["H", 0.908, 0.5374, 0.9138]]}, "definitions": "The barrier for holes is the channel's valence edge less the insulator's, and that for electrons is the insulator's conduction edge less the channel's. By our own rule, the glass's valence edge passes over one filled level for every 20 anions, which in oxides usually puts it 0.2 to 0.7 eV under the highest, and with nitrogen can put it further. Its conduction edge passes over up to as many empty levels that are spread over fewer than ten atoms.", "run_times": ["r²SCAN and HSE06 on the channel in our DFT code, 2 runs (3 to 12 atoms): 10 to 58 s each on 16 vCPUs (AMD EPYC).", "melt, quench and vibrations of the glass with PET-MAD, 6 runs (125 atoms): 2,142 to 2,286 s each on 4 vCPUs (AMD EPYC).", "r²SCAN relaxation of the glass in our DFT code, 6 runs (125 atoms): 135 to 645 s each on 16 vCPUs (AMD EPYC, Intel Xeon).", "levels of the glass in our DFT code, once with HSE06 and twice with dielectric-dependent PBE0, 6 runs (125 atoms): 434 to 827 s each on 16 vCPUs (AMD EPYC).", "melt and quench of the film with PET-MAD, 16 runs (157 atoms): 2,646 to 3,785 s each on 4 vCPUs (AMD EPYC).", "relaxation of the sheet on the film with PET-MAD and D3, 16 runs (193 atoms): 427 to 853 s each on 4 vCPUs (AMD EPYC, Intel Xeon).", "r²SCAN+rVV10 relaxation of the stack in our DFT code, 15 runs (193 atoms): 81 to 171 s each on 16 vCPUs (AMD EPYC, Intel Xeon).", "r²SCAN+rVV10 relaxation of the stack in our DFT code, with no result as it stopped with an error, 2 runs: 254 to 719 s each on 16 vCPUs (AMD EPYC, Intel Xeon)."]}